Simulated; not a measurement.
{"property": "binding energies and charge levels of a defect pair", "host": "monoclinic HfO₂", "formula": "HfO2", "space_group": "P2_1/c", "defect": "S on a site of O next to Y on a site of Hf", "symbol": "S_O–Y_Hf", "method": "The defects' values and the gaps are calculated by DFT, and not measured. The main ones are the hybrid HSE06's, with PBE0's and r²SCAN's beside them where those were obtained. The program is the DFT code, a plane-wave PAW code, at 420 eV, with one mean-value k-point in each supercell. In every functional the cell is held at r²SCAN's lattice, and the host's sites and the distances between them are r²SCAN's. At each charge r²SCAN relaxed many starts in the small cell (sites, bonds made or broken, spins and random moves), and the best of those in the main cell. HSE06 then relaxed the best few at the charges that might be stable, with further starts where a carrier might settle on one atom. PBE0, whose gap is wider, relaxed HSE06's lowest states again. Charged cells have Kumagai and Oba's correction (Phys. Rev. B 89, 195205), by our own code, with the static permittivity. Band edges are the perfect crystal's in the same functional, a hybrid's from a coarse mesh plus r²SCAN's change to a fine one, and they aren't shifted to the measured gap. As a check of the size, r²SCAN's lowest structures were relaxed again in the large cell. There is no spin–orbit coupling, dispersion term or vibrational energy. Each run's spin is collinear and fixed. Open shells with no net spin were tried only on dangling bonds in a covalent crystal, or where some moments had turned over by themselves. Holes on separate anions were mostly tried only with parallel spins, so their net spin is undecided.", "known_error": "Against 60 measured levels of pairs, most of them in Si and none a deep one in an oxide, this method's HSE06 missed by 0.09 eV on average and by at most 0.42, so close levels or spins may be in the wrong order, and 14 of the 60 came out metastable or at or beyond a band's edge. Against 18 measured binding energies HSE06 missed by 0.21 eV on average and by at most 0.74, nearly always binding too strongly. Other functionals' values weren't checked against measurements. Levels in wide-gap oxides and nitrides are probably less sure, since they move with the share of exact exchange. The large cell moved about 95% of r²SCAN's levels and bindings by 0.09 eV or less, though it tends to move a layered host's further. Searching 61 defects again, with three times the random moves, found a lower state in HSE06 for 5 of them, by 0.2 to 0.5 eV, and at 7 of 183 stable charges.", "definitions": "The two parts are nearest neighbours of their kinds of site, and an interstitial lies beside its partner or on an atom beside it. A binding energy is the separate parts' energy less the pair's, so it's positive where they attract. At a fixed charge the parts share it in the cheapest way that their counted states allow, which may leave a hole (h⁺) or an electron (e⁻) to the crystal. At a given Fermi level each has its own stable charge, and electrons come and go at that level. A neutral defect is the lowest of its neutral state and its charged ones with their carriers given to the crystal, at the band's edge or self-trapped. Each charge has the lowest sites, shape and spin that were found for it, so a level may join states on unlike sites. Levels are thermodynamic. Stable charges, structures and unlabelled values are HSE06's. A level at or just beyond an edge is of a localised state, and may lie inside the real gap, above all where HSE06's is too narrow. Another functional's values are for the same charges, from its own valence band, and may lie outside its own gap. They're left out where no such state was obtained in it, or its lowest isn't counted. A state isn't counted if a carrier has over 30% of its weight spread on the far half of the atoms, so shallow, hydrogen-like levels are missing, and such a donor or acceptor shows as charged across the gap. Nor is one in which the host breaks down at an extreme charge, by joining its anions with more holes than the parts bring or by further atoms leaving their sites, though most that have a milder charge's shape do count, as do most pairs with v_O at +2. Such states weren't searched in full. A state's energy is its cell's less the perfect cell's, with its electrons exchanged at the valence band's top and no reservoir for its atoms. Its nearest atoms are in Å from its middle. An atom's moment is the spin in its share of the cell, which can be a neighbour's dangling bond's. A small v is a vacancy.", "notes_with_values_in_HSE06_unless_they_name_another_method": ["Some of these results are doubtful; see the notes after them."], "band_gap_eV": {"HSE06": 5.69, "PBE0": 6.45, "r2SCAN": 4.59}, "binding_energies": {"at_fixed_charge": [{"reaction": "S_O(+8) + Y_Hf(-1) → S_O–Y_Hf(+7)", "doubt": "Undecided, since in HSE06 it would move by -2.2 eV with the rearranged states that aren't counted.", "binding_eV": {"HSE06": 1.77, "PBE0": 1.77, "r2SCAN": 1.65, "r2SCAN_in_the_large_cell": 1.66}}, {"reaction": "S_O(+6) + Y_Hf(-1) → S_O–Y_Hf(+5)", "doubt": "Undecided, since in HSE06 it would move by -1.4 eV with the rearranged states that aren't counted.", "binding_eV": {"HSE06": 1.76, "PBE0": 1.77, "r2SCAN": 1.7, "r2SCAN_in_the_large_cell": 1.72}}, {"reaction": "S_O(+4) + Y_Hf(-1) → S_O–Y_Hf(+3)", "binding_eV": {"HSE06": 1.2, "PBE0": 1.2, "r2SCAN": 1.18, "r2SCAN_in_the_large_cell": 1.17}}, {"reaction": "S_O(+2) + Y_Hf(-1) → S_O–Y_Hf(+1)", "binding_eV": {"HSE06": 0.76, "PBE0": 0.75, "r2SCAN": 0.7, "r2SCAN_in_the_large_cell": 0.72}}, {"reaction": "S_O(0) + Y_Hf(-1) → S_O–Y_Hf(-1)", "binding_eV": {"HSE06": 0.23, "PBE0": 0.23, "r2SCAN": 0.22, "r2SCAN_in_the_large_cell": 0.24}}], "by_fermi_level_in_HSE06": [{"fermi_level": "the host's own trapped hole's", "reaction": "S_O(+8) + Y_Hf(+1) + 2 e⁻ → S_O–Y_Hf(+7)", "doubt": "Undecided, since in HSE06 it would move by -1.7 eV with the rearranged states that aren't counted.", "binding_eV": {"HSE06": 1.26}}, {"fermi_level": "mid-gap", "reaction": "S_O(0) + Y_Hf(-1) → S_O–Y_Hf(-1)", "binding_eV": {"HSE06": 0.23}}, {"fermi_level": "the conduction band's bottom", "reaction": "S_O(-1) + Y_Hf(-1) → S_O–Y_Hf(-1) + e⁻", "binding_eV": {"HSE06": 0.11}}], "between_neutral_defects_in_HSE06": {"binding_eV": {"HSE06": 1.65}, "with_their_carriers_in_the_crystal": []}}, "stable_charges_in_HSE06": [7, 5, 3, 1, -1], "charge_transition_levels": [{"transition": "(+7/+5)", "above_valence_band_eV": {"HSE06": 0.42, "PBE0": 0.8, "r2SCAN": -0.36, "r2SCAN_in_the_large_cell": -0.31}, "below_conduction_band_in_HSE06_eV": 5.27}, {"transition": "(+5/+3)", "above_valence_band_eV": {"HSE06": 1.3, "PBE0": 1.68, "r2SCAN": 0.48, "r2SCAN_in_the_large_cell": 0.51}, "below_conduction_band_in_HSE06_eV": 4.39}, {"transition": "(+3/+1)", "above_valence_band_eV": {"HSE06": 1.68, "PBE0": 2.06, "r2SCAN": 0.91, "r2SCAN_in_the_large_cell": 0.92}, "below_conduction_band_in_HSE06_eV": 4.0}, {"transition": "(+1/-1)", "above_valence_band_eV": {"HSE06": 2.29, "PBE0": 2.67, "r2SCAN": 1.47, "r2SCAN_in_the_large_cell": 1.48}, "below_conduction_band_in_HSE06_eV": 3.4}], "levels_of_metastable_charges_between": [{"transition": "(+7/+6)", "above_valence_band_eV": {"HSE06": 1.2, "r2SCAN": 0.33}, "below_conduction_band_in_HSE06_eV": 4.49}, {"transition": "(+5/+4)", "above_valence_band_eV": {"HSE06": 2.07, "r2SCAN": 1.08}, "below_conduction_band_in_HSE06_eV": 3.62}, {"transition": "(+4/+3)", "above_valence_band_eV": {"HSE06": 0.52, "r2SCAN": -0.12}, "below_conduction_band_in_HSE06_eV": 5.16}, {"transition": "(+3/+2)", "above_valence_band_eV": {"HSE06": 2.15, "r2SCAN": 1.23}, "below_conduction_band_in_HSE06_eV": 3.54}, {"transition": "(+2/+1)", "above_valence_band_eV": {"HSE06": 1.22, "r2SCAN": 0.59}, "below_conduction_band_in_HSE06_eV": 4.47}, {"transition": "(+1/0)", "above_valence_band_eV": {"HSE06": 2.68, "r2SCAN": 1.73}, "below_conduction_band_in_HSE06_eV": 3.0}, {"transition": "(0/-1)", "above_valence_band_eV": {"HSE06": 1.89, "r2SCAN": 1.22}, "below_conduction_band_in_HSE06_eV": 3.8}], "parts_alone": {"S_O": {"stable_charges_in_HSE06": [8, 6, 4, 2, 0, -1], "charge_transition_levels": [{"transition": "(+8/+6)", "above_valence_band_eV": {"HSE06": 0.42, "PBE0": 0.8, "r2SCAN": -0.34, "r2SCAN_in_the_large_cell": -0.28}, "below_conduction_band_in_HSE06_eV": 5.27}, {"transition": "(+6/+4)", "above_valence_band_eV": {"HSE06": 1.02, "PBE0": 1.39, "r2SCAN": 0.22, "r2SCAN_in_the_large_cell": 0.23}, "below_conduction_band_in_HSE06_eV": 4.67}, {"transition": "(+4/+2)", "above_valence_band_eV": {"HSE06": 1.46, "PBE0": 1.84, "r2SCAN": 0.67, "r2SCAN_in_the_large_cell": 0.69}, "below_conduction_band_in_HSE06_eV": 4.22}, {"transition": "(+2/0)", "above_valence_band_eV": {"HSE06": 2.02, "PBE0": 2.41, "r2SCAN": 1.23, "r2SCAN_in_the_large_cell": 1.24}, "below_conduction_band_in_HSE06_eV": 3.66}, {"transition": "(0/-1)", "above_valence_band_eV": {"HSE06": 5.57, "PBE0": 5.98, "r2SCAN": 4.71}, "below_conduction_band_in_HSE06_eV": 0.12}], "levels_of_metastable_charges_between": [{"transition": "(+8/+7)", "above_valence_band_eV": {"HSE06": 1.33, "r2SCAN": 0.43}, "below_conduction_band_in_HSE06_eV": 4.35}, {"transition": "(+6/+5)", "above_valence_band_eV": {"HSE06": 1.72, "r2SCAN": 0.73}, "below_conduction_band_in_HSE06_eV": 3.97}, {"transition": "(+5/+4)", "above_valence_band_eV": {"HSE06": 0.32, "r2SCAN": -0.29}, "below_conduction_band_in_HSE06_eV": 5.37}, {"transition": "(+4/+3)", "above_valence_band_eV": {"HSE06": 2.04, "PBE0": 2.42, "r2SCAN": 1.09, "r2SCAN_in_the_large_cell": 1.15}, "below_conduction_band_in_HSE06_eV": 3.64}, {"transition": "(+3/+2)", "above_valence_band_eV": {"HSE06": 0.88, "PBE0": 1.25, "r2SCAN": 0.25, "r2SCAN_in_the_large_cell": 0.24}, "below_conduction_band_in_HSE06_eV": 4.8}, {"transition": "(+2/+1)", "above_valence_band_eV": {"HSE06": 2.51, "PBE0": 2.9, "r2SCAN": 1.58, "r2SCAN_in_the_large_cell": 1.61}, "below_conduction_band_in_HSE06_eV": 3.18}, {"transition": "(+1/0)", "above_valence_band_eV": {"HSE06": 1.54, "PBE0": 1.92, "r2SCAN": 0.88, "r2SCAN_in_the_large_cell": 0.87}, "below_conduction_band_in_HSE06_eV": 4.15}]}, "Y_Hf": {"stable_charges_in_HSE06": [1, 0, -1], "charge_transition_levels": [{"transition": "(+1/0)", "above_valence_band_eV": {"HSE06": 0.25, "PBE0": 0.63}, "below_conduction_band_in_HSE06_eV": 5.44}, {"transition": "(0/-1)", "above_valence_band_eV": {"HSE06": 0.47, "PBE0": 0.85}, "below_conduction_band_in_HSE06_eV": 5.22}]}}, "states": [{"method": "HSE06", "charge": 7, "stable_for_fermi_levels_eV": [0.0, 0.42], "net_spin_μB": 0, "structure": "One Y lies on a 7-fold site of Hf, with 6 O at 2.10 to 2.35 Å and 1 S at 3.12 Å. One S lies between the sites, with 5 O at 1.53 to 1.64 Å, 4 Hf at 2.63 to 3.14 Å and 1 Y at 3.12 Å. A 3-fold site of O is empty, 2.16 Å from the Y and 3.34 Å from the S. Those two atoms are 3.12 Å apart. Of the host's other atoms, these have drawn apart: O–Hf from 2.16 to 3.10 Å and Hf–O from 2.14 to 3.10 Å.", "energy_eV": {"HSE06": 11529.92}, "of_which_Kumagai_Oba_correction_eV": 4.451, "nearest_atoms": ["Y 1.22 -0.44 0.52", "S -0.52 1.83 -0.70", "O -1.96 1.31 -0.75", "O -0.27 2.61 -2.03", "O -0.17 1.32 0.74", "O 0.17 0.54 -1.35", "O -0.68 3.32 -0.01", "O -2.41 -1.45 -0.36", "O 1.81 -1.87 1.95", "O 2.17 -1.92 -0.77", "O 2.10 0.78 2.12", "Hf -1.97 -3.03 0.99", "O 2.67 0.82 -0.63", "O -0.98 -1.97 2.50", "Hf -1.53 -0.79 -2.00", "Hf -2.26 2.45 1.18", "O -0.13 -3.84 1.06", "O -0.20 -2.15 -2.37", "Hf 1.83 1.85 -2.30"]}, {"method": "HSE06", "charge": 6, "stable_for_fermi_levels_eV": null, "net_spin_μB": 1, "structure": "One Y lies on a 7-fold site of Hf, with 6 O at 2.12 to 2.33 Å and 1 S at 3.02 Å. One S lies between the sites, with 5 O at 1.59 to 1.71 Å, 4 Hf at 2.65 to 3.14 Å and 1 Y at 3.02 Å. A 3-fold site of O is empty, 2.16 Å from the Y and 3.38 Å from the S. Those two atoms are 3.02 Å apart. Of the host's other atoms, these have drawn apart: O–Hf from 2.16 to 3.20 Å and Hf–O from 2.14 to 3.09 Å. Its largest moments, in μB, are 0.38 on S, 0.14 on O, 0.14 on O and 0.13 on O.", "energy_eV": {"HSE06": 11531.117}, "of_which_Kumagai_Oba_correction_eV": 3.254}, {"method": "HSE06", "charge": 5, "stable_for_fermi_levels_eV": [0.42, 1.3], "net_spin_μB": 0, "structure": "One O lies between the sites, with 1 S at 1.53 Å, 2 Hf at 2.19 to 2.82 Å, 5 O at 2.40 to 2.80 Å and 1 Y at 2.85 Å. One S lies between the sites, with 3 O at 1.53 to 1.54 Å, 1 Y at 2.79 Å and 4 Hf at 2.84 to 3.05 Å. One Y lies 0.30 Å from a 7-fold site of Hf, with 7 O at 2.08 to 2.85 Å and 1 S at 2.79 Å. A 3-fold site of O is empty, 1.09 Å from the O, 2.30 Å from the S and 2.31 Å from the Y. A 3-fold site of O is empty, 1.96 Å from the O, 2.72 Å from the S and 4.78 Å from the Y. The two empty sites are 2.83 Å apart.", "energy_eV": {"HSE06": 11530.759}, "of_which_Kumagai_Oba_correction_eV": 2.314, "nearest_atoms": ["O 0.26 0.16 0.35", "S -0.07 0.84 -0.98", "Y -0.81 -1.81 -1.41", "O 0.69 -0.02 -2.01", "O 0.79 2.12 -0.94", "O -1.48 -3.13 -2.88", "O 2.51 2.10 2.27", "O 1.12 -2.57 -0.96", "O -1.90 -3.19 -0.14", "Hf -1.59 0.62 1.41", "Hf 1.96 -2.04 0.83", "Hf 1.34 0.94 3.54", "Hf 1.88 3.44 0.76", "O -1.74 -0.45 -3.04", "O -2.33 -0.46 -0.24", "O -1.82 2.15 -0.05", "O -0.39 -0.05 2.90", "O -1.31 2.22 -2.77", "O 0.52 -3.29 1.55", "O 0.11 2.46 4.06", "O 0.05 4.16 0.51", "O 2.90 -0.39 -0.42", "Hf 2.59 1.06 -1.94", "O 2.37 -0.53 2.22", "Hf -2.93 1.03 -1.80"], "next_state_found": {"method": "HSE06", "higher_by_eV": {"HSE06": 0.32}, "net_spin_μB": 0, "structure": "One Y lies on a 7-fold site of Hf, with 6 O at 2.09 to 2.36 Å and 1 S at 2.86 Å. One S lies between the sites, with 3 O at 1.50 to 1.54 Å, 3 Hf at 2.62 to 2.89 Å and 1 Y at 2.86 Å. A 3-fold site of O is empty, 2.33 Å from the Y and 1.33 Å from the S. Those two atoms are 2.86 Å apart. Of the host's other atoms, these have drawn apart: Hf–O from 2.14 to 2.87 Å and O–Hf from 2.16 to 2.85 Å."}}, {"method": "HSE06", "charge": 4, "stable_for_fermi_levels_eV": null, "net_spin_μB": 1, "structure": "One S lies between the sites, with 3 O at 1.58 to 1.79 Å, 4 Hf at 2.55 to 3.33 Å and 1 Y at 3.11 Å. One Y lies on a 7-fold site of Hf, with 6 O at 2.10 to 2.30 Å and 1 S at 3.11 Å. A 3-fold site of O is empty, 1.97 Å from the S and 2.29 Å from the Y. Those two atoms are 3.11 Å apart. Its largest moments, in μB, are 0.49 on S, 0.14 on O and 0.12 on O.", "energy_eV": {"HSE06": 11532.828}, "of_which_Kumagai_Oba_correction_eV": 1.474}, {"method": "HSE06", "charge": 3, "stable_for_fermi_levels_eV": [1.3, 1.68], "net_spin_μB": 0, "structure": "One S lies between the sites, with 3 O at 1.62 to 2.04 Å, 3 Hf at 2.51 to 3.03 Å and 1 Y at 3.09 Å. One Y lies on a 7-fold site of Hf, with 6 O at 2.11 to 2.29 Å and 1 S at 3.09 Å. A 3-fold site of O is empty, 1.98 Å from the S and 2.30 Å from the Y. Those two atoms are 3.09 Å apart.", "energy_eV": {"HSE06": 11533.353}, "of_which_Kumagai_Oba_correction_eV": 0.852, "nearest_atoms": ["S 0.62 1.42 0.09", "Y -0.71 -1.12 -1.04", "O 0.84 2.90 -0.53", "O 0.56 0.73 -1.44", "O 0.56 2.38 1.89", "O -1.40 -2.52 -2.46", "O 1.21 -1.96 -0.54", "O -1.79 -2.55 0.27", "O -2.14 0.19 0.16", "O -1.75 0.15 -2.63", "Hf -1.34 1.35 1.76", "Hf 2.10 -1.49 1.23", "O -0.25 0.39 3.24", "Hf 2.56 1.59 -1.49", "O 0.63 -2.71 1.95", "O -1.81 2.77 0.27", "O 3.07 0.10 -0.04", "O 2.48 0.09 2.54"], "next_state_found": {"method": "HSE06", "higher_by_eV": {"HSE06": 0.19}, "net_spin_μB": 0, "structure": "One S lies between the sites, with 2 O at 1.58 to 1.59 Å, 2 Hf at 2.48 to 2.95 Å and 1 Y at 2.70 Å. One Y lies on a 7-fold site of Hf, with 6 O at 2.11 to 2.52 Å and 1 S at 2.70 Å. A 3-fold site of O is empty, 1.18 Å from the S and 2.30 Å from the Y. Those two atoms are 2.70 Å apart."}}, {"method": "HSE06", "charge": 2, "stable_for_fermi_levels_eV": null, "net_spin_μB": 1, "structure": "One Y lies on a 7-fold site of Hf, with 6 O at 2.13 to 2.36 Å and 1 S at 2.74 Å. One S lies between the sites, with 2 O at 1.69 to 1.96 Å, 2 Hf at 2.49 to 2.60 Å and 1 Y at 2.74 Å. A 3-fold site of O is empty, 2.25 Å from the Y and 1.52 Å from the S. Those two atoms are 2.74 Å apart. Its largest moments, in μB, are 0.45 on S, 0.24 on O and 0.14 on O.", "energy_eV": {"HSE06": 11535.501}, "of_which_Kumagai_Oba_correction_eV": 0.379}, {"method": "HSE06", "charge": 1, "stable_for_fermi_levels_eV": [1.68, 2.29], "net_spin_μB": 0, "structure": "One S lies between the sites, with 1 O at 1.69 Å, 3 Hf at 2.52 to 2.67 Å and 1 Y at 2.70 Å. One Y lies on a 7-fold site of Hf, with 6 O at 2.12 to 2.31 Å and 1 S at 2.70 Å. A 3-fold site of O is empty, 1.29 Å from the S and 2.31 Å from the Y. Those two atoms are 2.70 Å apart.", "energy_eV": {"HSE06": 11536.72}, "of_which_Kumagai_Oba_correction_eV": 0.098, "nearest_atoms": ["S 0.67 -0.94 0.25", "Y -0.76 0.90 -1.11", "O 0.62 -0.80 -1.43", "O -1.42 2.30 -2.56", "O 1.16 1.83 -0.67", "O -1.82 2.32 0.20", "Hf 2.00 1.21 1.11", "O -1.75 -0.38 -2.71", "Hf -1.30 -1.63 1.65", "O -2.22 -0.46 0.05", "O -0.26 -0.65 3.20", "O 0.48 -2.76 2.02", "O 3.14 -0.40 -0.13", "Hf 2.40 -1.96 -1.45", "O 0.60 2.48 1.87", "O 1.12 -3.49 -0.80", "O 2.49 -0.34 2.49"], "next_state_found": {"method": "HSE06", "higher_by_eV": {"HSE06": 0.03}, "net_spin_μB": 0, "structure": "One S lies between the sites, with 1 O at 1.69 Å and 3 Hf at 2.50 to 2.62 Å. One Y lies on a 7-fold site of Hf, with 6 O at 2.15 to 2.30 Å and 1 S at 3.27 Å. A 3-fold site of O is empty, 1.32 Å from the S and 2.23 Å from the Y. Those two atoms are 3.27 Å apart."}}, {"method": "HSE06", "charge": 0, "stable_for_fermi_levels_eV": null, "net_spin_μB": 1, "structure": "One S lies between the sites, with 8 O at 2.36 to 2.99 Å, 3 Hf at 2.44 to 2.76 Å and 1 Y at 2.90 Å. One Y lies on a 7-fold site of Hf, with 6 O at 2.15 to 2.32 Å and 1 S at 2.90 Å. A 3-fold site of O is empty, 1.03 Å from the S and 2.20 Å from the Y. Those two atoms are 2.90 Å apart. Its largest moments, in μB, are 0.55 on S and 0.28 on O.", "energy_eV": {"HSE06": 11539.404}, "of_which_Kumagai_Oba_correction_eV": 0}, {"method": "HSE06", "charge": -1, "stable_for_fermi_levels_eV": [2.29, 5.69], "net_spin_μB": 0, "structure": "One S lies 0.84 Å from a 3-fold site of O, with 3 Hf at 2.38 to 2.90 Å, 8 O at 2.65 to 3.00 Å and 1 Y at 2.67 Å. One Y lies on a 7-fold site of Hf, with 6 O at 2.16 to 2.36 Å and 1 S at 2.67 Å. Those two atoms are 2.67 Å apart.", "energy_eV": {"HSE06": 11541.295}, "of_which_Kumagai_Oba_correction_eV": 0.091, "nearest_atoms": ["S 0.23 -0.15 1.30", "Y -0.23 0.15 -1.30", "O 0.95 -1.52 -1.98", "O 1.68 1.16 -0.95", "O -0.94 1.64 -2.78", "O -1.42 1.76 -0.09", "O -1.42 -0.99 -2.97", "O -1.88 -1.15 -0.24", "Hf -0.84 -2.28 1.42", "Hf 2.46 0.63 0.91", "O 1.26 2.28 1.52", "O -0.13 -1.73 3.51", "Hf -1.06 0.04 3.89", "O -2.34 -1.01 2.37", "O -1.78 1.57 2.54"], "next_state_found": {"method": "HSE06", "higher_by_eV": {"HSE06": 0.49}, "net_spin_μB": 0, "structure": "One S lies 0.36 Å from a 4-fold site of O, with 3 Hf at 2.34 to 2.45 Å, 1 Y at 2.59 Å and 8 O at 2.67 to 2.98 Å. One Y lies on a 7-fold site of Hf, with 6 O at 2.14 to 2.41 Å and 1 S at 2.59 Å. Those two atoms are 2.59 Å apart."}}], "search": {"charges_tried": [-5, -4, -3, -2, -1, 0, 1, 2, 3, 4, 5, 6, 7, 8], "r2SCAN_relaxations_in_the_small_cell": 887, "r2SCAN_relaxations_in_the_main_cell": 97, "HSE06_relaxations": 43}, "host_crystal": {"lattice": "relaxed in r²SCAN", "primitive_cell_Å": ["5.1140 0.0000 -0.0063", "0.0000 5.1815 0.0000", "-0.8642 0.0000 5.2243"], "atoms_Å": ["Hf 0.8923 0.2168 1.5230", "Hf 3.3574 4.9648 3.6950", "Hf 3.7896 2.8075 1.0828", "Hf 0.4602 2.3740 4.1351", "O -0.1845 3.8465 2.7241", "O 4.4343 1.3350 2.4938", "O 4.0022 1.2557 5.1060", "O 0.2476 3.9258 0.1120", "O 1.6318 0.8613 3.4243", "O 2.6180 4.3202 1.7937", "O 2.1859 3.4521 4.4058", "O 2.0639 1.7294 0.8121"], "static_permittivity_in_r2SCAN_xx_yy_zz": [19.8, 18.3, 15.0], "supercells": {"small": {"atoms": 96, "nearest_image_Å": 10.6}, "main": {"atoms": 144, "nearest_image_Å": 12.4, "matrix": [[-1, 2, -1], [1, 2, 1], [2, -1, -1]], "k_point": [0.23, -0.23, -0.208]}, "large": {"atoms": 288, "nearest_image_Å": 15.9}}}, "notes_on_the_results": {"notes_with_values_in_HSE06_unless_they_name_another_method": ["S_O–Y_Hf(+7) moves, in r²SCAN, by -0.21 eV in the large cell, so its energy isn't converged with the size.", "S_O–Y_Hf(+7) has a charge correction of 4.5 eV, so its energy is less sure.", "S_O–Y_Hf(+7) fits a point charge poorly, so its correction may be off by 0.3 eV, by a rough estimate.", "S_O–Y_Hf(+5) has more of the host's atoms off their sites than at -1, so its further carriers may be held by the rearranged host as much as by the defect.", "S_O–Y_Hf(+5) fits a point charge poorly, so its correction may be off by 0.2 eV, by a rough estimate.", "As the cell gives it, S_O–Y_Hf would also take the charge -2 within 0.3 eV of the conduction band. That isn't counted, as those electrons may be the host's own, and so may those of any level as near to that band.", "S_O(+8) moves, in r²SCAN, by -0.21 eV in the large cell, so its energy isn't converged with the size.", "S_O(+8) has a charge correction of 6.5 eV, so its energy is less sure.", "S_O(+8) fits a point charge poorly, so its correction may be off by 0.3 eV, by a rough estimate.", "S_O(+6) has more of the host's atoms off their sites than at 0, so its further carriers may be held by the rearranged host as much as by the defect.", "S_O(+6) has a charge correction of 3.7 eV, so its energy is less sure.", "S_O(+6) fits a point charge poorly, so its correction may be off by 0.2 eV, by a rough estimate.", "S_O(+6) has a state in which atoms of the host have joined or left their sites, which isn't counted, whether the host or a guest holds the further holes. It would lie under the less positive charges for a Fermi level below 1.60 eV. The state that is given lies 1.44 eV above it.", "Y_Hf(+1) has a state in which atoms of the host have joined or left their sites to take the further holes, which isn't counted. It would lie under the less positive charges for a Fermi level below 0.79 eV. The state that is given lies 0.87 eV above it.", "Y_Hf(+2) has a state in which atoms of the host have joined or left their sites to take the further holes, which isn't counted. It would lie under the less positive charges for a Fermi level below 0.56 eV.", "The search of S_O–Y_Hf went no further than +8, its own limit, though its parts alone reach +9 in all, so near the valence band a level may be missing and the binding too weak.", "In HSE06 the host traps a hole by itself, 0.10 eV from the band's edge, so a further one that a defect holds no more than 0.05 eV deeper isn't counted."]}, "run_times": ["search of many r²SCAN relaxations, four at a time, in the small cell, 16 runs (96 atoms): 1,919 to 6,758 s each on 16 vCPUs (AMD EPYC).", "r²SCAN relaxation, in the main cell, 106 runs: 59 to 1,115 s each on 8 vCPUs (AMD EPYC, Intel Xeon).", "HSE06 band edges, in the primitive cell (12 atoms): 17 s on 32 vCPUs (AMD EPYC).", "r²SCAN band edges, in the primitive cell, 2 runs (12 atoms): 8 to 42 s each on 32 vCPUs (AMD EPYC).", "HSE06 relaxation, in the main cell, 44 runs: 7 to 27 s each on one H100.", "r²SCAN relaxation, in the large cell: 94 s on 32 vCPUs (AMD EPYC).", "r²SCAN relaxation, in the large cell, 6 runs: 7 to 15 s each on one H100.", "PBE0 relaxation, in the main cell, 7 runs: 7 to 10 s each on one H100.", "PBE0 band edges, in the primitive cell (12 atoms): 15 s on 32 vCPUs (AMD EPYC)."]}